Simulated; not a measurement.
{"material": "amorphous SiO₂/largely crystalline HfO₂ with an oxide layer of 50% Mg and 50% Sc", "family": "dipole layers between amorphous silica and largely crystalline hafnia", "design": {"dopant": "Sc", "codopant": "Mg", "share": 50}, "added_cations_1e14_per_cm2": {"Mg": 3.63, "Sc": 3.63}, "method": "Learned potentials made this structure. NEP89 quenched the two films, and PET-MAD relaxed them, and then, with every mass set to 25 u, melted the middle of the stack at 5000 K, held it at 3200 K for 4.5 ps, cooled it to 1400 K in 9 ps and then to 100 K, and relaxed it. r²SCAN at 500 eV (PAW, Γ point, dipole correction) then relaxed it for up to 12 steps, towards 0.12 eV/Å. Atoms tagged 0 stayed where the potentials put them, and those tagged 2 moved as one body. The undoped stacks' and crystalline oxides' values were calculated beforehand in the DFT code, with the same PAW files. A threshold shift is the vacuum step of a blank, which is the same stack with a layer of HfO₂, less this stack's.", "check_against_measurements": "This method missed its check: for six elements, differences between mean shifts were 0.32 V off, where 0.25 was allowed and predicting no change gives 0.44. That supports a large change's direction, and not its size. The other quantities are unchecked. Measured with Sc alone, in other stacks: −0.05 V for a whole film of its oxide, with fixed charge taken out (Adachi et al., ECS Transactions 11(4), 157, 2007).", "limits": "There is no silicon channel, gate metal or fixed charge, and the layer was put at the interface by hand. The potentials have no explicit long-range electrostatics. PET-MAD's energies favour large dipoles more than r²SCAN's do, so it probably exaggerates differences between layers. The slab's free faces can set its gap. The melt's height is fixed by an assumed volume for each oxide, which the added thickness mostly repeats.", "note": "This is one small glass. Its step scatters from glass to glass by 0.6 to 1.2 V, depending on the layer, so only the mean of many is a prediction. A state's shares are as the DFT code divides it among the atoms, and another division would give other shares.", "zero_of_the_shifts": "The blank only adds HfO₂ to HfO₂, which should shift nothing, yet its vacuum step lies 0.26 ± 0.05 V from that of the stack with no layer, for an unknown cause. So the zero of these shifts is unsure by about that much, and those from the blank were mostly more negative than the measured ones.", "threshold_shift_of_all_cells_V": {"mean": -0.277, "standard_error": 0.072, "cells": 128, "mean_from_the_stack_with_no_layer": -0.012}, "r2SCAN": {"vacuum_step_hafnia_less_silica_eV": 0.026, "slab_gap_eV": 3.931, "highest_filled_state_shares": {"O": 0.95, "Si": 0.0, "Hf": 0.05, "Mg": 0.0, "Sc": 0.0}, "lowest_empty_state_shares": {"O": 0.61, "Si": 0.19, "Hf": 0.02, "Mg": 0.07, "Sc": 0.1}, "threshold_shift_V": -1.855, "largest_force_left_eV_per_angstrom": 0.102, "dopants": {"Mg": {"effective_coordination_number": 3.98, "oxygen_bond_angstrom": 2.009, "share_of_its_oxygens_on_Si": 0.79, "share_of_its_oxygens_on_Hf": 0.21}, "Sc": {"effective_coordination_number": 4.88, "oxygen_bond_angstrom": 2.091, "share_of_its_oxygens_on_Si": 0.56, "share_of_its_oxygens_on_Hf": 0.56}}, "Si_O_Si_bridges": 40, "oxygens_on_one_Si": 15, "O_O_bonds": 0}, "structure_from_the_learned_potentials": {"cell_angstrom": [10.5, 10.5, 28.0], "elements": "O O Si O O Si O O O O Si Si O Si O O Si Si Si O Si O O O Si Si O O O O Si Si O O O O Si O O O O O Si O Si Si O Si O O O O Si O O O O O O O O Si O Si Si Si O O Si O O O O O Hf O O O O O O Hf Hf Hf Hf O Hf Hf O O O O O O O Hf O Hf O O O O O O Hf O Hf Hf O O Hf O Hf O O O O O Hf Hf Hf O O Hf O O O Hf O O O Hf Hf O O Hf O O O O Hf Hf O O O Mg O O Sc Mg Sc O Sc Mg Mg O O O O Sc O O", "tags": "100111001101111001110010100101000110100000010100001100010110011111110101211221212111122111112222212112211222112221221111111122221112212212112222111111111111111111", "positions_angstrom": [[9.904, 4.853, 10.897], [4.109, 6.675, 7.205], [1.584, 4.051, 7.728], [3.058, 7.596, 9.953], [6.945, 1.051, 11.37], [0.839, 5.46, 10.505], [2.352, 7.379, 5.452], [8.678, 5.124, 7.345], [8.392, 0.918, 13.59], [8.832, 3.17, 9.373], [1.629, 8.667, 6.172], [1.727, 10.096, 11.233], [5.121, 0.011, 9.866], [1.646, 7.941, 9.33], [7.334, 7.343, 13.454], [1.655, 8.47, 7.798], [7.398, 9.168, 8.261], [4.221, 6.178, 14.241], [6.428, 10.185, 10.757], [4.432, 4.803, 10.642], [3.836, 0.393, 6.03], [2.869, 3.189, 7.26], [2.812, 7.021, 14.263], [0.127, 3.354, 7.564], [9.803, 4.142, 14.779], [7.943, 5.652, 5.981], [7.91, 9.407, 5.161], [4.037, 2.47, 9.525], [6.96, 10.434, 7.341], [0.656, 6.602, 9.399], [5.672, 6.67, 7.625], [6.789, 10.482, 5.72], [5.194, 10.15, 5.48], [2.559, 0.443, 10.088], [0.381, 3.744, 13.551], [5.534, 3.272, 6.386], [3.346, 3.613, 10.419], [0.074, 8.82, 5.684], [6.182, 8.06, 8.32], [6.534, 6.389, 6.293], [7.602, 4.289, 5.109], [2.514, 9.981, 5.778], [3.943, 3.288, 6.031], [9.746, 2.662, 15.556], [9.007, 8.393, 5.887], [6.248, 7.547, 12.315], [3.984, 0.674, 7.635], [2.973, 6.073, 6.199], [8.116, 2.613, 7.012], [3.692, 1.853, 5.276], [2.812, 3.084, 11.808], [1.887, 4.271, 9.522], [9.042, 3.619, 7.86], [3.614, 4.779, 5.376], [7.008, 1.477, 5.076], [8.584, 2.91, 12.078], [8.846, 6.849, 5.334], [1.653, 5.883, 11.824], [0.891, 9.011, 10.351], [8.65, 8.45, 7.485], [5.913, 5.393, 8.593], [3.903, 0.856, 9.254], [7.101, 4.433, 10.744], [8.602, 3.862, 10.81], [7.441, 1.876, 12.684], [5.917, 5.365, 10.215], [2.715, 9.318, 12.323], [3.01, 1.421, 13.949], [7.038, 2.917, 5.846], [7.617, 9.614, 9.785], [1.665, 5.462, 6.95], [6.298, 6.787, 10.871], [0.445, 5.953, 22.918], [6.465, 4.222, 17.26], [2.641, 4.209, 18.769], [8.085, 7.694, 20.909], [5.365, 0.699, 21.104], [1.205, 4.206, 17.329], [8.13, 2.442, 22.864], [3.969, 9.392, 19.216], [0.44, 2.453, 22.923], [5.082, 9.275, 17.278], [2.434, 7.814, 18.706], [0.04, 5.935, 17.541], [5.207, 5.9, 17.556], [0.438, 9.456, 22.924], [6.837, 4.194, 22.491], [7.882, 7.742, 18.662], [9.155, 9.374, 19.194], [1.141, 9.883, 15.071], [4.803, 6.923, 12.849], [8.976, 7.299, 16.948], [8.085, 4.191, 20.906], [8.13, 9.439, 22.869], [5.364, 4.199, 21.101], [1.587, 7.704, 22.495], [0.115, 0.701, 21.107], [2.802, 0.667, 18.836], [2.835, 7.71, 20.908], [4.029, 2.507, 19.288], [6.058, 9.11, 11.914], [8.085, 0.69, 20.911], [5.364, 7.702, 21.103], [6.73, 2.426, 19.121], [5.362, 2.501, 17.672], [0.113, 7.703, 21.108], [4.249, 2.449, 21.39], [6.836, 7.694, 22.494], [4.174, 0.77, 17.356], [6.834, 1.124, 16.924], [1.585, 0.704, 22.498], [8.134, 5.938, 22.864], [9.5, 2.448, 21.392], [9.24, 2.496, 19.276], [5.688, 2.447, 22.918], [2.881, 9.455, 22.868], [3.995, 4.134, 17.267], [1.529, 2.218, 18.714], [7.784, 4.286, 18.852], [2.944, 10.0, 14.308], [10.377, 2.66, 17.605], [9.524, 0.765, 17.362], [6.17, 2.487, 13.422], [7.965, 0.645, 18.775], [2.836, 4.202, 20.905], [2.886, 5.954, 22.859], [2.883, 2.457, 22.867], [9.502, 5.948, 21.392], [9.168, 4.301, 17.43], [6.454, 7.62, 17.015], [4.008, 5.842, 19.238], [9.498, 9.45, 21.395], [6.834, 0.694, 22.495], [5.392, 6.091, 15.331], [5.692, 5.947, 22.915], [4.253, 5.95, 21.386], [9.247, 6.046, 19.257], [0.114, 4.198, 21.107], [1.491, 5.999, 19.035], [1.534, 9.72, 18.328], [1.59, 4.201, 22.493], [4.248, 9.451, 21.394], [5.687, 9.447, 22.922], [2.836, 0.708, 20.912], [1.094, 7.605, 17.122], [10.043, 10.217, 13.741], [0.742, 0.467, 12.203], [4.514, 9.5, 15.357], [1.641, 5.357, 13.885], [3.078, 7.394, 11.867], [8.337, 0.981, 15.618], [3.609, 4.673, 13.968], [10.48, 9.273, 16.776], [1.443, 2.193, 12.916], [4.28, 2.856, 13.426], [9.067, 9.67, 15.37], [3.893, 7.611, 17.352], [8.372, 4.871, 14.639], [0.236, 5.42, 15.349], [7.542, 6.59, 15.276], [6.686, 9.552, 18.614], [6.686, 6.042, 19.004]]}, "structure_after_r2SCAN": {"cell_angstrom": [10.5, 10.5, 28.0], "elements": "O O Si O O Si O O O O Si Si O Si O O Si Si Si O Si O O O Si Si O O O O Si Si O O O O Si O O O O O Si O Si Si O Si O O O O Si O O O O O O O O Si O Si Si Si O O Si O O O O O Hf O O O O O O Hf Hf Hf Hf O Hf Hf O O O O O O O Hf O Hf O O O O O O Hf O Hf Hf O O Hf O Hf O O O O O Hf Hf Hf O O Hf O O O Hf O O O Hf Hf O O Hf O O O O Hf Hf O O O Mg O O Sc Mg Sc O Sc Mg Mg O O O O Sc O O", "tags": "100111001101111001110010100101000110100000010100001100010110011111110101211221212111122111112222212112211222112221221111111122221112212212112222111111111111111111", "positions_angstrom": [[9.937, 4.87, 10.86], [4.109, 6.675, 7.205], [1.584, 4.051, 7.728], [3.094, 7.585, 9.914], [6.939, 1.148, 11.252], [0.872, 5.471, 10.482], [2.352, 7.379, 5.452], [8.678, 5.124, 7.345], [8.451, 0.799, 13.398], [8.82, 3.189, 9.372], [1.629, 8.667, 6.172], [1.778, 10.114, 11.179], [5.131, 0.016, 9.843], [1.675, 7.934, 9.321], [7.456, 7.369, 13.326], [1.655, 8.47, 7.798], [7.398, 9.168, 8.261], [4.309, 6.182, 14.116], [6.454, 10.234, 10.721], [4.476, 4.839, 10.638], [3.836, 0.393, 6.03], [2.869, 3.189, 7.26], [2.89, 7.017, 14.116], [0.127, 3.354, 7.564], [9.829, 4.111, 14.582], [7.943, 5.652, 5.981], [7.91, 9.407, 5.161], [4.093, 2.503, 9.491], [6.96, 10.434, 7.341], [0.677, 6.607, 9.376], [5.672, 6.67, 7.625], [6.789, 10.482, 5.72], [5.194, 10.15, 5.48], [2.573, 0.488, 10.037], [0.463, 3.751, 13.391], [5.534, 3.272, 6.386], [3.404, 3.642, 10.397], [0.074, 8.82, 5.684], [6.182, 8.06, 8.32], [6.534, 6.389, 6.293], [7.602, 4.289, 5.109], [2.514, 9.981, 5.778], [3.943, 3.288, 6.031], [9.773, 2.61, 15.317], [9.007, 8.393, 5.887], [6.332, 7.598, 12.24], [3.984, 0.674, 7.635], [2.973, 6.073, 6.199], [8.116, 2.613, 7.012], [3.692, 1.853, 5.276], [2.87, 3.092, 11.768], [1.921, 4.284, 9.497], [9.042, 3.619, 7.86], [3.614, 4.779, 5.376], [7.008, 1.477, 5.076], [8.638, 2.912, 12.058], [8.846, 6.849, 5.334], [1.707, 5.902, 11.774], [0.933, 9.012, 10.33], [8.65, 8.45, 7.485], [5.913, 5.393, 8.593], [3.934, 0.888, 9.241], [7.138, 4.481, 10.771], [8.631, 3.888, 10.812], [7.502, 1.847, 12.611], [5.961, 5.405, 10.213], [2.797, 9.345, 12.235], [3.087, 1.429, 13.883], [7.038, 2.917, 5.846], [7.645, 9.634, 9.769], [1.665, 5.462, 6.95], [6.368, 6.855, 10.783], [0.471, 5.883, 22.701], [6.505, 4.139, 17.06], [2.672, 4.129, 18.547], [8.111, 7.624, 20.692], [5.39, 0.629, 20.887], [1.245, 4.139, 17.094], [8.155, 2.372, 22.647], [4.007, 9.322, 19.002], [0.465, 2.383, 22.706], [5.139, 9.207, 17.122], [2.485, 7.722, 18.505], [0.078, 5.862, 17.357], [5.255, 5.829, 17.376], [0.464, 9.386, 22.708], [6.863, 4.124, 22.274], [7.917, 7.669, 18.479], [9.216, 9.295, 18.938], [1.216, 9.869, 14.972], [4.899, 6.942, 12.75], [9.002, 7.203, 16.747], [8.111, 4.122, 20.689], [8.155, 9.369, 22.653], [5.39, 4.129, 20.884], [1.613, 7.634, 22.278], [0.14, 0.631, 20.89], [2.83, 0.594, 18.628], [2.861, 7.64, 20.692], [4.059, 2.435, 19.068], [6.119, 9.173, 11.893], [8.111, 0.621, 20.694], [5.39, 7.632, 20.886], [6.762, 2.344, 18.916], [5.396, 2.423, 17.474], [0.138, 7.634, 20.892], [4.275, 2.38, 21.173], [6.861, 7.624, 22.277], [4.201, 0.695, 17.142], [6.86, 1.019, 16.739], [1.611, 0.634, 22.282], [8.16, 5.868, 22.647], [9.526, 2.378, 21.176], [9.28, 2.43, 19.05], [5.714, 2.377, 22.701], [2.906, 9.385, 22.652], [4.033, 4.069, 17.05], [1.568, 2.141, 18.458], [7.826, 4.203, 18.639], [3.017, 10.007, 14.22], [10.41, 2.591, 17.374], [9.548, 0.711, 17.141], [6.262, 2.416, 13.433], [7.999, 0.576, 18.572], [2.862, 4.132, 20.688], [2.911, 5.884, 22.642], [2.909, 2.387, 22.65], [9.528, 5.878, 21.175], [9.204, 4.229, 17.207], [6.507, 7.578, 16.857], [4.032, 5.782, 19.021], [9.524, 9.381, 21.179], [6.86, 0.624, 22.279], [5.493, 6.068, 15.177], [5.718, 5.878, 22.698], [4.278, 5.881, 21.17], [9.278, 5.972, 19.047], [0.14, 4.129, 20.89], [1.53, 5.91, 18.832], [1.568, 9.643, 18.156], [1.616, 4.131, 22.276], [4.274, 9.381, 21.177], [5.713, 9.377, 22.705], [2.861, 0.638, 20.695], [1.121, 7.541, 16.948], [10.134, 10.162, 13.633], [0.799, 0.478, 12.142], [4.601, 9.432, 15.18], [1.721, 5.336, 13.81], [3.141, 7.408, 11.832], [8.35, 0.882, 15.43], [3.706, 4.676, 13.855], [10.502, 9.212, 16.664], [1.516, 2.182, 12.862], [4.373, 2.849, 13.396], [9.115, 9.572, 15.207], [3.94, 7.538, 17.139], [8.407, 4.839, 14.412], [0.241, 5.399, 15.178], [7.639, 6.574, 15.144], [6.722, 9.489, 18.472], [6.723, 5.959, 18.804]]}, "run_times": ["melt and quench of 2 cells with the learned potential PET-MAD, 64 runs (162 atoms): 2,001 to 4,975 s each on 4 vCPUs (AMD EPYC, Intel Xeon).", "r²SCAN relaxation, 128 runs (162 atoms): 108 to 693 s each on 16 vCPUs (AMD EPYC, Intel Xeon).", "HSE06 single point, 4 runs (162 atoms): 415 to 692 s each on 16 vCPUs (AMD EPYC)."]}